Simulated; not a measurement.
{"formula": "LiGaW2O8", "space_group": "P2/c", "property": "band gap under pressure", "method": {"name": "r²SCAN, from cells of slightly less and more volume with the shape and atoms relaxed, at 0 K", "program": "dft", "known_error": "In our tests of r²SCAN on nine mostly stiff crystals without moments, the gap's dE/d ln V was on average 1.0 eV from the measured one and its dE/dP 7 meV per GPa, though a soft crystal's error per GPa can be many times that."}, "notes": ["The slopes leave out spin–orbit coupling, which can change them.", "The remaining notes are on the crystal's structure and ground state.", "A real form can lie above another if it is made at high pressure or temperature. DFT can also misrank two forms, as r²SCAN puts rutile above anatase, and hcp Co above bcc.", "In a wide-gap oxide of Ti, V, Nb, Ta, Mo or W, the gap in r²SCAN is typically 0 to 15% below the measured edge of absorption, by our tests."], "caution": "The crystal's structure or ground state is in some doubt; see the notes after the results.", "structure": {"cell": {"a": 9.3, "b": 5.665, "c": 4.884, "beta": 90.41}, "sites": [["Li", "2e", 0, 0.16, 0.25], ["Ga", "2f", 0.5, 0.1681, 0.25], ["W", "4g", 0.2498, 0.316, 0.7429], ["O", "4g", 0.1278, 0.1203, 0.6007], ["O", "4g", 0.1524, 0.4005, 0.0589], ["O", "4g", 0.3698, 0.3799, 0.426], ["O", "4g", 0.3861, 0.1186, 0.9105]], "relaxed_in": "r²SCAN", "starting_structure": "a calculated one from the Materials Project"}, "values": {"gap_slope_with_pressure_meV_per_GPa": 12.1, "gap_slope_with_log_volume_eV": -1.3, "least_direct_gap_slope_with_log_volume_eV": -1.21, "hydrostatic_bulk_modulus_GPa": 107}, "ground_state": {"method": "r²SCAN", "program": "dft", "energy_above_hull_meV_per_atom": 7, "band_gap_eV": 3.63, "band_gap_with_spin_orbit_eV": 3.61, "magnetic_order": "none"}, "notes_on_the_results": {"notes": ["With 2% less and more volume (steps of 0.02 in ln V), and the shape and atoms relaxed, the pressure changes by +2.31 and −1.98 GPa, which is a bulk modulus of 107 GPa. Each 1% of volume changes a by 0.47%, b by 0.33% and c by 0.21%, and the angles too.", "The r²SCAN gap changes by +26 meV when squeezed and by −26 meV when stretched, so dE/d ln V is −1.30 eV and dE/dP is 12.1 meV per GPa.", "The least direct gap changes by +24 meV when squeezed and by −24 meV when stretched, so its dE/d ln V is −1.21 eV and its dE/dP is 11.3 meV per GPa.", "The remaining notes are on the crystal's structure and ground state.", "The crystal lies 7 meV per atom above another structure of this formula, one built by analogy with a form of LiInW₂O₈, in space group C2/c."]}, "run_times": {"this_property": ["r²SCAN relaxation in a fixed cell, 7 runs (24 atoms, 150 k-points): from 24 s (2 steps) to 74 s (8 steps) on 16 vCPUs (Intel Xeon), summing to 4.9 min.", "r²SCAN single point with band energies, 3 runs (24 atoms, 36 k-points, bands at 43 k-points): 10 to 16 s each on 16 vCPUs (Intel Xeon), summing to 37 s.", "Together these used 89 vCPU-minutes."]}}